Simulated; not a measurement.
{"formula": "AsOF", "space_group": "Pna2_1", "property": "spin–orbit splittings at the band edges", "method": {"name": "r²SCAN with spin–orbit coupling", "program": "dft", "known_error": "In our tests on 11 semiconductors with no atom heavier than tellurium, r²SCAN's split-off energies were typically 5% under the measured ones (in Carrier and Wei, arXiv:cond-mat/0403409), while its gaps are usually too narrow, and its spin splittings have had only one test against measurement (Sakano et al., arXiv:1205.3005)."}, "notes": ["The bands, and so the gap, were made self-consistent with spin–orbit coupling, with no atom moved.", "Coordinates of k are in the reciprocal axes of the conventional cell.", "The remaining notes are on the crystal's structure and ground state.", "The gap in r²SCAN+rVV10 is typically 20 to 30% too narrow, by our tests."], "structure": {"cell": {"a": 5.852, "b": 7.756, "c": 4.292}, "sites": [["As", "4a", 0.1752, 0.0692, 0], ["O", "4a", 0.0942, 0.9219, 0.2966], ["F", "4a", 0.1008, 0.2527, 0.2228]], "relaxed_in": "r²SCAN+rVV10", "starting_structure": "a calculated one from the Alexandria database"}, "values": {"r²SCAN_gap_without_the_coupling_eV": 4.55, "r²SCAN_gap_with_the_coupling_eV": 4.54, "valence_top_at": "Γ", "conduction_bottom_at": "near k = (0.38, 0, 0)", "valence_spin_splitting_meV": 0, "valence_spin_splitting_coefficient_α_eV_Å": "under 0.05", "conduction_spin_splitting_meV": 6}, "ground_state": {"method": "r²SCAN+rVV10", "program": "dft", "energy_above_hull_meV_per_atom": 18, "magnetic_order": "none"}, "notes_on_the_results": {"notes": ["Without the coupling, neither edge is a threefold level that lies clear of the other bands, so no split-off energy is given.", "Spins at the valence edge: the band's two branches lie within 1 meV of each other. Near Γ they have no splitting that is linear in k, or one with a coefficient under 0.05 eV Å.", "Spins at the conduction edge: the band's two branches lie 5.6 meV apart. The edge lies 0.134 Å⁻¹ from the zone-boundary point k = (0.5, 0, 0), where time reversal makes them meet, and 47 meV lower than the band there. That is more than the splitting, so the edge has been moved by something else, and no linear coefficient describes it.", "The remaining notes are on the crystal's structure and ground state.", "The crystal lies 18 meV per atom above another structure of this formula, one from Alexandria in space group Cc."]}, "run_times": {"this_property": ["r²SCAN single point, 2 runs (12 atoms): 7 s (48 k-points) and 14 s (200 k-points) on 4 vCPUs (AMD EPYC).", "r²SCAN single point with band energies, 2 runs (12 atoms, 48 k-points): 8 s (bands at 18 k-points) and 19 s (bands at 87 k-points) on 4 vCPUs (AMD EPYC).", "r²SCAN+SOC single point with band energies (12 atoms, 48 k-points, with a search for the band edges over many further k-points): 26 s on 16 vCPUs (AMD EPYC).", "Together these used 10 vCPU-minutes."]}}